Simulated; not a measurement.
{"formula": "C2H10Co2F4N2O6P2", "space_group": "C2/c", "property": "Bader charges", "method": {"name": "r²SCAN+rVV10, with Bader's analysis of the density", "program": "our DFT code", "known_error": "In our tests on over 100 crystals, our DFT code's and VASP's mean charges of an element differed by 0.01 e in the median, and by about 0.3 e at most, in perchlorates, where our DFT code's match a calculation with all the electrons."}, "notes": ["Sites are numbered by element in the order of the structure's list, and are given only where an element's atoms differ by 0.05 e or more.", "A Bader charge is not an oxidation state: in a salt it's usually smaller, and in an alloy it also counts how the atoms share the space.", "Our own script averages the atoms' charges, and gives any maximum of the density on a bond between two like atoms of a non-metal or metalloid to those atoms.", "The remaining notes are on the crystal's structure and ground state.", "Without a U, the gap in r²SCAN+rVV10 of a compound with moments on an open d shell can be several times too narrow.", "r²SCAN+rVV10 can choose the wrong magnetic order, or give one to a crystal that really has none."], "structure": {"cell": {"a": 5.573, "b": 16.751, "c": 11.592, "beta": 93.54}, "sites": [["N", "8f", 0.2498, 0.1471, 0.4379], ["H", "8f", -0.0048, 0.238, 0.4442], ["H", "8f", 0.0677, 0.363, 0.5646], ["H", "8f", 0.1678, 0.1229, 0.3634], ["H", "8f", 0.1904, 0.1153, 0.5076], ["H", "8f", 0.2477, 0.2377, 0.6315], ["Co", "8f", 0.215, 0.4695, 0.821], ["C", "8f", 0.1904, 0.2325, 0.4452], ["P", "8f", 0.1984, 0.0764, 0.9029], ["O", "8f", 0.0679, 0.0588, 0.6159], ["O", "8f", 0.1395, 0.4822, 0.1548], ["O", "8f", 0.2268, 0.4054, 0.9722], ["F", "4e", 0, 0.0868, 0.25], ["F", "4e", 0, 0.6166, 0.25], ["F", "8f", 0.2345, 0.1587, 0.8398]], "relaxed_in": "r²SCAN+rVV10", "starting_structure": "a measured one from the Crystallography Open Database"}, "values": {"mean_charges_e": {"N": -1.18, "H": 0.34, "Co": 1.48, "C": 0.32, "P": 3.88, "O": -1.53, "F": -0.81}, "charges_of_unlike_sites_e": {"H1": 0.07, "H2": 0.51, "H3": 0.53, "H4": 0.5, "H5": 0.08, "F1": -0.79, "F2": -0.78, "F3": -0.85}, "mean_basin_volumes_Å3": {"N": 12.0, "H": 4.0, "Co": 9.3, "C": 8.1, "P": 2.8, "O": 15.3, "F": 15.6}}, "ground_state": {"method": "r²SCAN+rVV10", "program": "our DFT code", "energy_above_hull_meV_per_atom": 40, "magnetic_order": "antiferromagnetic"}, "notes_on_the_results": {"notes": ["The basins leave out 4% of the cell, where the density is under 0.001 electrons per bohr³."]}, "run_times": {"this_property": ["Our DFT code, r²SCAN+rVV10 single point with Bader charges, with its SCF unconverged (112 atoms, 48 k-points, spin-polarised): 26 min on 16 vCPUs (AMD EPYC).", "Our DFT code, r²SCAN+rVV10 single point with Bader charges (112 atoms, 48 k-points, spin-polarised): 49 min on 32 vCPUs (Intel Xeon).", "Together these used 33 vCPU-hours."]}}